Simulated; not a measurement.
{"formula": "K6AgF12", "space_group": "R-3", "property": "magnetic ground state among collinear orders", "method": {"name": "r²SCAN", "program": "dft", "known_error": "On insulators without a U in our tests, it told rightly whether a magnet has a net moment or is an antiferromagnet in 124 of 135, missed measured ordered moments by 0.4 μB on average, and gave an order to 9 of 22 that really have none. Its competing phases and elements may have used any of our builds. Put on one zero, their energies agreed within 0.13 meV per atom in nine of ten, but about one magnetic run in fifty ended in another state."}, "notes": ["The moments are spins alone, and a site's is that within a sphere whose radius is about 0.4 of its atom's shortest bond.", "A label such as F1 counts that element's sites, in the structure's order."], "caution": "Some of these results are doubtful; see the notes after them.", "structure": {"cell": {"a": 11.011, "c": 10.272}, "sites": [["K", "18f", 0.0576, 0.4825, 0.3228], ["Ag", "3a", 0, 0, 0], ["F", "18f", 0.0382, 0.1763, 0.8918], ["F", "18f", 0.0902, 0.2643, 0.389]], "relaxed_in": "r²SCAN", "starting_structure": "a calculated one from the Alexandria database"}, "values": {"magnetic_order": "ferrimagnetic", "kind_of_order_is_decided_in_this_method": false, "net_moment_μB_per_formula_unit": 1.0, "magnetisation_T": 0.032, "site_moments_μB": {"Ag": -0.96, "F1": -0.17, "F2": 0.48}, "list_of_orders": [{"order": "spins opposed in all of the Ag–Ag pairs at 7.22 Å, with other directions of the spins on F (a net 3.0 μB per formula unit)", "energy_meV_per_magnetic_atom": 0.0}, {"order": "parallel spins on Ag (a net 1.0 μB per formula unit), with some smaller moments reversed", "energy_meV_per_magnetic_atom": 0}, {"order": "spins opposed in 2/3 of the Ag–Ag pairs at 7.22 Å, with other directions of the spins on F (a net 3.0 μB per formula unit)", "energy_meV_per_magnetic_atom": 0.1}, {"order": "spins opposed in 1/3 of the Ag–Ag pairs at 7.22 Å, with other directions of the spins on F (a net 3.0 μB per formula unit)", "energy_meV_per_magnetic_atom": 0.2}]}, "ground_state": {"method": "r²SCAN", "program": "dft", "energy_above_hull_meV_per_atom": 53}, "notes_on_the_results": {"notes": ["By their coarse meshes of k-points, the list's energies can be several meV off.", "The lowest orders that were compared lie within 1 meV per magnetic atom of each other, so in this method the crystal would order only below about 10 K, if at all, unless other pairs of spins couple more strongly.", "The magnetic order is undecided, since the lowest states are too close to rank with confidence. One of them has a net moment of 3.0 μB per formula unit, and the values are for another. The largest moments, on Ag, are outweighed by an opposed spin that is spread over the other atoms and between them.", "This is the lowest state found from 21 collinear starts. The list's distances and energies, per Ag, are from rougher runs with fewer k-points, on one structure close to the final one. In the rougher runs, an opposed order at +2.1 meV per Ag has a gap in r²SCAN that is 0.14 eV wider than parallel spins'. In the list, each spin on F was started as it lies to its nearest metal spin in this state, unless it has other directions. The list leaves out further states, from +0.6 up.", "Without a U, the gap in r²SCAN of a compound with moments on an open d shell can be several times too narrow."]}}